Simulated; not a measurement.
{"formula": "Mo4SnGeC2", "space_group": "P-6m2", "property": "plasma frequency and Fermi velocity", "method": {"name": "r²SCAN", "program": "The DFT code and BoltzTraP2 26.3.1", "known_error": "In our tests on 28 metals, its plasma frequencies missed the measured ones by 13% in the median and were mostly too high, most of all in the magnets Fe and FeSn, at 1.7 and 2.6 times the measured."}, "notes": ["BoltzTraP2 interpolated the bands from 144 irreducible k-points. The sums over the Fermi surface are at 300 K, without spin–orbit coupling. The plasma frequency is Drude's, unscreened. All electrons are taken to have one mean free path λ, which isn't calculated. Correlations that make electrons heavier are left out.", "The remaining notes are on the crystal's structure and ground state.", "r²SCAN puts grey tin, the reference for Sn, about 0.1 eV per atom too far below white tin, the metal (against the real difference in Mehl et al., arXiv:2010.07168). So a metal's formation energy can be about 0.1 eV too high for each Sn atom, as our fit to measured intermetallics also finds, with a wide scatter. That changes its energy above the hull only where elemental Sn is a competing phase."], "structure": {"cell": {"a": 3.18, "c": 12.808}, "sites": [["Mo", "2g", 0, 0, 0.3511], ["Mo", "2h", "1/3", "2/3", 0.1807], ["Sn", "1a", 0, 0, 0], ["Ge", "1d", "1/3", "2/3", 0.5], ["C", "2i", "2/3", "1/3", 0.2608]], "relaxed_in": "r²SCAN", "starting_structure": "a calculated one from the Open Quantum Materials Database"}, "values": {"plasma_frequency_eV": 4.46, "rms_fermi_velocity_1e5_m_per_s": 4.37, "resistivity_times_mean_free_path_1e-16_ohm_m2": 11.2, "lowest_plasma_frequency_eV": 3.36, "highest_plasma_frequency_eV": 4.92, "resistivity_times_mean_free_path_along_best_axis_1e-16_ohm_m2": 9.12, "resistivity_times_mean_free_path_along_worst_axis_1e-16_ohm_m2": 20.2}, "ground_state": {"method": "r²SCAN", "program": "dft", "energy_above_hull_meV_per_atom": 117, "magnetic_order": "none"}, "notes_on_the_results": {"notes": ["The plasma frequency is 4.92 eV in the ab plane and 3.36 along c, with a root mean square of 4.46. On their own k-mesh, these sums have 0.56 states per eV and atom at the Fermi level.", "The resistivity times λ is 9.12 × 10⁻¹⁶ Ω m² in the ab plane and 20.2 along c, with a harmonic mean of 11.2."]}, "run_times": {"this_property": ["r²SCAN single point with band energies, 2 runs (8 atoms, 432 k-points): 18 s (bands at 81 k-points) and 25 s (bands at 144 k-points) on 4 vCPUs (AMD EPYC).", "r²SCAN single point with band energies (8 atoms, 432 k-points, bands at 320 k-points): 14 s on 16 vCPUs (AMD EPYC).", "BoltzTraP2, band interpolation and Boltzmann transport, 2 runs (8 atoms, 6 bands): 6 s (144 irreducible k-points) and 8 s (81 irreducible k-points) on 4 vCPUs (Intel Xeon).", "Together these used 7.5 vCPU-minutes."]}}